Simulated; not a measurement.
{"formula": "Tl(NH3)2Cl", "space_group": "C2/c", "property": "relaxed structure and formation energy", "method": {"name": "r²SCAN+rVV10", "program": "our DFT code", "known_error": "On molecular and organic crystals with hydrogen in our tests, none with a Hubbard U, it put 14 formation energies 0.1 eV per atom below their measured enthalpies, and made volumes 5% too small, on average. Its competing phases and elements may have used any of our builds. Put on one zero, their energies agreed within 0.13 meV per atom in nine of ten, but about one magnetic run in fifty ended in another state."}, "notes": ["A learned potential took the relaxation's first steps, and DFT finished it. No distortion of lower symmetry was looked for, except any that an order of spins or orbitals brings, so the crystal may be unstable against one.", "The values with spin–orbit coupling rest on a further run, with no atom moved. All the others leave it out. In our tests on six compounds, our DFT code and VASP differed by 0.01 eV per atom on average in the coupling's effect on the formation energy.", "The hull is built from a list of measured and predicted phases of these elements, in the same method. Most of those were relaxed by a learned potential and then loosely by DFT, which in a few left the potential's cell as it was.", "Without spin–orbit coupling, which lowers free atoms of Tl, Pb, Bi and Po, the cohesive energy is too high.", "The formation energy leaves out zero-point energy, which matters with so much hydrogen, and in our tests those of compounds rich in N–H bonds lay 0.06 to 0.19 eV per atom below their measured enthalpies.", "A label such as H1 counts that element's sites, in the structure's order.", "The formation energy is relative to hcp Tl, N₂ molecules, H₂ molecules and Cl₂ molecules.", "Our list of phases has no other structure of this formula, so none was compared.", "Without spin–orbit coupling, the gap in r²SCAN+rVV10 of a halide of Tl or Pb is typically about 10% too narrow.", "With spin–orbit coupling a gap in r²SCAN+rVV10 is usually too narrow, so it needn't be nearer the real one than the gap without."], "structure": {"cell": {"a": 9.561, "b": 8.851, "c": 5.827, "beta": 84}, "sites": [["Tl", "4e", 0, 0.1604, 0.25], ["N", "8f", 0.1823, 0.3765, 0.1951], ["H", "8f", 0.134, 0.5233, 0.7388], ["H", "8f", 0.212, 0.3799, 0.0229], ["H", "8f", 0.2295, 0.1364, 0.7231], ["Cl", "4e", 0, 0.7111, 0.25]], "relaxed_in": "r²SCAN+rVV10", "before_relaxation": {"source": "a calculated one from the Alexandria database", "space_group": "C2/c", "cell": {"a": 9.674, "b": 9.179, "c": 6.563, "beta": 93.43}, "sites": [["Tl", "4e", 0, 0.1862, 0.25], ["N", "8f", 0.1734, 0.3981, 0.1726], ["H", "8f", 0.1433, 0.4977, 0.705], ["H", "8f", 0.1621, 0.3851, 0.0176], ["H", "8f", 0.2246, 0.1185, 0.7814], ["Cl", "4e", 0, 0.7388, 0.25]]}}, "values": {"formation_energy_eV_per_atom": -0.525, "energy_above_hull_meV_per_atom": 9, "cohesive_energy_eV_per_atom": 3.25, "band_gap_eV": 3.76, "gap_is_direct": true, "least_direct_gap_eV": 3.76, "density_g_per_cm3": 3.71, "volume_Å3_per_atom": 12.26, "magnetic_order": "none", "formation_energy_with_spin_orbit_eV_per_atom": -0.511, "band_gap_with_spin_orbit_eV": 3.64, "least_direct_gap_with_spin_orbit_eV": 3.64, "dimensions_of_bonding": 1, "is_polar": false, "nearest_neighbours_Å": {"N–H": 1.01, "H–Cl": 2.44, "Tl–N": 2.58}, "neighbours": {"Tl": "2 N at 2.58 Å (85° apart) and 2 Cl at 3.13 Å [TlN₂Cl₂, all to one side, with angles of 71, 77, 85 and 137°]", "N": "3 H (1 at 1.01 and 2 at 1.02 Å) and 1 Tl at 2.58 Å", "H1": "1 N at 1.02 Å, facing 1 Cl at 2.44 Å (N–H···Cl 166°)", "H2": "1 N at 1.01 Å, facing 1 N at 2.74 Å (N–H···N 119°)", "H3": "1 N at 1.02 Å, facing 1 Cl at 2.57 Å (N–H···Cl 141°)", "Cl": "2 H at 2.44 Å (bonded to other atoms) and 2 Tl at 3.13 Å (Tl–Cl–Tl 137°)"}, "lowest_mixture_of_other_formulas": [{"formula": "NH3", "space_group": "P2_13", "share_of_atoms": 0.8, "formation_energy_eV_per_atom": -0.365, "structure_is_from": "the Materials Project"}, {"formula": "TlCl", "space_group": "Pm-3m", "share_of_atoms": 0.2, "formation_energy_eV_per_atom": -1.214, "structure_is_from": "the Materials Project"}], "energy_above_that_mixture_meV_per_atom": 9}, "notes_on_the_results": {"notes": ["Through its 2 N and 2 Cl, Tl shares corners with 2 Tl (Tl–Cl–Tl 137°).", "The strongest bonds, judged by their lengths, form chains, and the shortest contact between those is H–H at 2.27 Å. Between atoms other than H it is N–N at 3.35 Å.", "No moments survive from a start with parallel spins.", "The band gap is direct, at the zone-boundary point k = (1, 0, 0). Here k is in the reciprocal axes of the conventional cell."]}, "run_times": {"relaxation_and_ground_state": ["The learned potential PET-MAD, first guess at the structure, which DFT may not use (20 atoms): 17 s on 4 vCPUs (AMD EPYC).", "Our DFT code, r²SCAN+rVV10 single point (20 atoms, 32 k-points, spin-polarised): 6 s on 16 vCPUs (Intel Xeon).", "Our DFT code, r²SCAN+rVV10 single point (20 atoms, 24 k-points): 4 s on 4 vCPUs (AMD EPYC).", "Our DFT code, r²SCAN+rVV10 relaxation, 3 runs (20 atoms): from 5 s (48 k-points, 2 steps) to 10 s (32 k-points, 13 steps) on 16 vCPUs, summing to 23 s.", "Our DFT code, r²SCAN+rVV10 single point with band energies, 3 runs (20 atoms, 48 k-points): from 5 s (bands at 106 k-points) to 12 s (bands at 18 k-points) on 16 vCPUs, summing to 23 s.", "Our DFT code, r²SCAN+rVV10+SOC single point with band energies, 2 runs (20 atoms, 24 k-points): 6 s (with a search for the band edges over many further k-points) and 7 s (bands at 11 k-points) on 16 vCPUs.", "Together these used 19 vCPU-minutes."]}}